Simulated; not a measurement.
{"formula": "CaNi2O4", "space_group": "Pbcm", "property": "band gap and magnetic moments under pressure", "method": {"name": "r²SCAN+U (U = 2.4 eV on Ni), from cells of slightly less and more volume with the shape and atoms relaxed, at 0 K", "program": "dft", "known_error": "In our tests of r²SCAN on nine mostly stiff crystals without moments, the gap's dE/d ln V was on average 1.0 eV from the measured one and its dE/dP 7 meV per GPa, though a soft crystal's error per GPa can be many times that, and those tests say nothing of a magnet's slopes."}, "notes": ["The remaining notes are on the crystal's structure and ground state.", "In our tests on oxides, the gap in r²SCAN with a U missed measured ones by 0.5 eV on average, and was about as often too wide as too narrow.", "r²SCAN+U can choose the wrong magnetic order, or give one to a crystal that really has none."], "caution": "The crystal's structure or ground state is in some doubt; see the notes after the results.", "values": {"gap_slope_with_pressure_meV_per_GPa": -7.4, "gap_slope_with_log_volume_eV": 1.08, "least_direct_gap_slope_with_log_volume_eV": 1.75, "log_moment_slope_with_log_volume": 0.94, "hydrostatic_bulk_modulus_GPa": 145}, "structure": {"cell": {"a": 3.079, "b": 9.678, "c": 9.485}, "sites": [["Ca", "4d", 0.2094, 0.1465, 0.25], ["Ni", "8e", 0.269, 0.6091, 0.5691], ["O", "4c", 0.1241, 0.25, 0], ["O", "4d", 0.2899, 0.8139, 0.25], ["O", "8e", 0.2793, 0.5205, 0.1063]], "relaxed_in": "r²SCAN+U (U = 2.4 eV on Ni)", "starting_structure": "a calculated one from the Materials Project"}, "ground_state": {"method": "r²SCAN+U", "program": "dft", "energy_above_hull_meV_per_atom": 29, "band_gap_eV": 0.23, "magnetic_order": "ferromagnetic"}, "notes_on_the_results": {"notes": ["With 1% less and more volume (steps of 0.01 in ln V), and the shape and atoms relaxed, in the same magnetic order, the pressure changes by +1.49 and −1.41 GPa, which is a bulk modulus of 145 GPa. Each 1% of volume changes a by 0.43%, b by 0.34% and c by 0.23%.", "The r²SCAN+U gap changes by −11 meV when squeezed and by +10 meV when stretched, so dE/d ln V is 1.08 eV and dE/dP is −7.4 meV per GPa.", "The least direct gap changes by −18 meV when squeezed and by +17 meV when stretched, so its dE/d ln V is 1.75 eV and its dE/dP is −12.1 meV per GPa.", "The integral of the spin density's size, which is 0.39 μB per atom, changes by −0.92% when squeezed and by +0.96% when stretched, so d ln m/d ln V is 0.94. The net moment doesn't change.", "The remaining notes are on the crystal's structure and ground state.", "Another structure of this formula, one from the Materials Project in space group Pnma, lies 19 meV per atom below the crystal."]}, "run_times": {"this_property": ["r²SCAN+U relaxation in a fixed cell, 6 runs (28 atoms, 144 k-points, spin-polarised): from 28 s (1 step) to 69 s (5 steps) on 16 vCPUs (AMD EPYC), summing to 4.9 min.", "r²SCAN+U single point with band energies, 3 runs (28 atoms, 144 k-points, bands at 89 k-points, spin-polarised): 46 to 51 s each on 16 vCPUs (AMD EPYC), summing to 2.5 min.", "Together these used 2.0 vCPU-hours."]}}